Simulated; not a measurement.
{"formula": "Pt2SnSe3", "space_group": "P-3m1", "property": "relaxed structure and formation energy", "method": {"name": "r²SCAN", "program": "our DFT code", "known_error": "On compounds other than oxides and halides in our tests, it missed measured formation enthalpies by 0.06 eV per atom and volumes by 1.6% on average. Its competing phases and elements may have used any of our builds. Put on one zero, their energies agreed within 0.13 meV per atom in nine of ten, but about one magnetic run in fifty ended in another state."}, "notes": ["A learned potential took the relaxation's first steps, and DFT finished it. No distortion of lower symmetry was looked for, except any that an order of spins or orbitals brings, so the crystal may be unstable against one.", "The values with spin–orbit coupling rest on a further run, with no atom moved. All the others leave it out. In our tests on six compounds, our DFT code and VASP differed by 0.01 eV per atom on average in the coupling's effect on the formation energy.", "The hull is built from a list of measured and predicted phases of these elements, in the same method. Most of those were relaxed by a learned potential and then loosely by DFT, which in a few left the potential's cell as it was.", "In our tests the cohesive energies of 22 transition metals missed by 0.4 eV per atom on average, and a compound carries its elements' errors in proportion.", "The states at the Fermi level are averaged over about 0.1 eV.", "A label such as Pt1 counts that element's sites, in the structure's order.", "The formation energy is relative to fcc Pt, grey Sn and trigonal Se.", "Our list of phases has no other structure of this formula, so none was compared."], "values": {"formation_energy_eV_per_atom": -0.428, "energy_above_hull_meV_per_atom": 121, "cohesive_energy_eV_per_atom": 4.13, "band_gap_eV": 0.0, "states_at_fermi_level_per_eV_per_atom": 0.49, "unenhanced_sommerfeld_coefficient_mJ_per_K2_per_mol_of_atoms": 1.14, "density_g_per_cm3": 9.56, "volume_Å3_per_atom": 21.59, "magnetic_order": "none", "formation_energy_with_spin_orbit_eV_per_atom": -0.412, "band_gap_with_spin_orbit_eV": 0.0, "states_at_fermi_level_with_spin_orbit_per_eV_per_atom": 0.49, "dimensions_of_bonding": 3, "is_polar": false, "nearest_neighbours_Å": {"Pt–Se": 2.49, "Pt–Sn": 2.79}, "neighbours": {"Pt1": "6 Se at 2.59 Å [PtSe₆ octahedron, angles 81 to 99°]", "Pt2": "4 Se at 2.49 Å and 2 Sn at 2.79 Å", "Sn": "3 Pt at 2.79 Å and 3 Se at 3.05 Å", "Se": "3 Pt (2 at 2.49 and 1 at 2.59 Å) and 1 Sn at 3.05 Å"}, "shortest_distances_of_other_pairs_Å": {"Pt–Pt": 3.8}, "lowest_mixture_of_other_formulas": [{"formula": "PtSe2", "space_group": "P-3m1", "share_of_atoms": 0.5, "formation_energy_eV_per_atom": -0.458, "structure_is_from": "the Materials Project"}, {"formula": "PtSnSe", "space_group": "Pca2_1", "share_of_atoms": 0.5, "formation_energy_eV_per_atom": -0.64, "structure_is_by_analogy": true}], "energy_above_that_mixture_meV_per_atom": 121}, "structure": {"cell": {"a": 7.592, "c": 5.191}, "sites": [["Pt", "1a", 0, 0, 0], ["Pt", "3e", 0.5, 0, 0], ["Sn", "2d", "1/3", "2/3", 0.3341], ["Se", "6i", 0.1725, 0.8275, 0.7579]], "relaxed_in": "r²SCAN", "before_relaxation": {"source": "a calculated one from the Alexandria database", "space_group": "P-3m1", "cell": {"a": 7.649, "c": 5.25}, "sites": [["Pt", "1a", 0, 0, 0], ["Pt", "3e", 0.5, 0, 0], ["Sn", "2d", "1/3", "2/3", 0.3329], ["Se", "6i", 0.1721, 0.8279, 0.7598]]}}, "notes_on_the_results": {"notes": ["Through its 6 Se, Pt1 shares edges with 6 Pt, and corners with 6 Sn. Through its 4 Se, Pt2 shares edges with 2 Pt and 2 Sn, and corners with 4 Pt (Pt–Se–Pt 99°). Through its 3 Se, Sn shares edges with 3 Pt, and corners with 3 Pt.", "No lower state came from starting with parallel or opposed spins."]}, "run_times": {"relaxation_and_ground_state": ["The learned potential PET-MAD, first guess at the structure, which DFT may not use (12 atoms): 16 s on 4 vCPUs (AMD EPYC).", "Our DFT code, r²SCAN single point, 8 runs (12 atoms): from 14 s (175 k-points, light settings) to 44 s (175 k-points, spin-polarised, light settings) on 4 vCPUs (Intel Xeon), summing to 4.0 min.", "Our DFT code, r²SCAN single point, 3 runs (24 atoms, spin-polarised, light settings): from 28 s (100 k-points) to 2.0 min (144 k-points) on 16 vCPUs (Intel Xeon), summing to 3.2 min.", "Our DFT code, r²SCAN relaxation, 2 runs (12 atoms): 21 s (175 k-points, 7 steps) and 26 s (480 k-points, 4 steps) on 16 vCPUs (Intel Xeon).", "Our DFT code, r²SCAN single point with band energies (12 atoms, 243 k-points, bands at 132 k-points): 26 s on 16 vCPUs (Intel Xeon).", "Our DFT code, r²SCAN single point with density of states (12 atoms, 72 k-points, 576-point k-mesh for the density of states): 13 s on 16 vCPUs (Intel Xeon).", "Our DFT code, r²SCAN+SOC single point with density of states (12 atoms, 72 k-points, 576-point k-mesh for the density of states): 40 s on 16 vCPUs (Intel Xeon).", "Together these used 1.7 vCPU-hours."]}}